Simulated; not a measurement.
{"formula": "Zr2SeS3", "space_group": "C2/m", "property": "point defect", "of": {"defect": "Se on S's site", "site": ["S", "4i", 0.1314, 0, 0.1949]}, "method": {"name": "HSE06 supercell at one k-point, with the atoms held where r²SCAN+rVV10 left them after a search in PBEsol, and corrected for its size", "program": "VASP 6.6.1, with our DFT code for the band gap and the permittivities, and pydefect 0.10.1 for the correction"}, "notes": ["Charges from +2 to −2 were calculated, in a supercell of 48 atoms whose images lie 9.8 Å apart. There, at one mean-value k-point, away from Γ, VASP relaxed 17 defect structures with PBEsol, and then, with r²SCAN+rVV10, the best at each charge that the defect held. A relaxation stops, often at its first step in the second functional, once it is predicted to gain under 4 meV more in the first or 8 meV in the second, and that gain is counted. One that runs out of steps may have up to 50 meV left. The size correction (after Kumagai and Oba) uses a static permittivity of 5 to 46 by axis. Of three sites it is on the one that is lowest at a charge of 0, by 0.00 and 0.01 eV in PBEsol. Its other charges were started only there, and on another site its levels may differ.", "VASP then ran HSE06 on one of the defect's structures and on the perfect cell, with the atoms held. Those are the states that were stable in r²SCAN or might become so, and the hybrid hasn't tested any other charge. The valence-band top is the perfect cell's highest level, moved by r²SCAN's step from its k-point to the true top, and the gap of 1.3 eV is HSE06's by our DFT code.", "An electron that might trap itself beside it wasn't sought. Only the nearest neighbours are listed, so longer bonds may be left out."], "caution": "The crystal's structure or ground state is in some doubt; see the notes after the results.", "values": {"host_band_gap_eV": 1.34, "stable_charges": [0], "transition_levels": []}, "structure": {"cell": {"a": 16.075, "b": 3.707, "c": 12.832, "beta": 130.54}, "sites": [["Zr", "4i", 0.2457, 0, 0.1206], ["Zr", "4i", 0.2528, 0, 0.626], ["Se", "4i", 0.1209, 0, 0.6865], ["S", "4i", 0.1314, 0, 0.1949], ["S", "4i", 0.3677, 0, 0.0549], ["S", "4i", 0.3662, 0, 0.5518]], "relaxed_in": "r²SCAN+rVV10", "starting_structure": "a calculated one from the Alexandria database"}, "ground_state": {"method": "r²SCAN+rVV10", "program": "our DFT code", "energy_above_hull_meV_per_atom": 10, "magnetic_order": "none"}, "notes_on_the_results": {"notes": ["The defect is neutral at every Fermi level, with no level found in the gap. No positive state was found to be stable in the gap. No negative state was found to be stable in the gap.", "Counting from the valence-band top, the study from r²SCAN+rVV10's energies, in the same gap, has no level in the gap.", "At a charge of 0, it has 3 Zr at 2.70 Å, where S had 3 Zr at 2.57 Å.", "The remaining notes are on the crystal's structure and ground state.", "At its size, the gap in r²SCAN+rVV10 is typically 20 to 40% too narrow, by our tests, and can be under half the real one."], "on_the_method": {"known_error": "This sort of defect wasn't checked systematically, but donors' levels deeper than 0.1 eV were 0.3 eV from measured ones on average, and anion vacancies' 0.5 eV."}}, "run_times": {"this_property": ["Our DFT code, r²SCAN single point, 2 runs (12 atoms): 14 s (36 k-points) and 24 s (135 k-points) on 4 vCPUs (AMD EPYC).", "Our DFT code, r²SCAN single point with band energies, 2 runs (12 atoms, 80 k-points): 9 s (bands at 69 k-points) and 15 s (bands at 157 k-points) on 16 vCPUs (AMD EPYC).", "Our DFT code, HSE06 single point with band energies (12 atoms, 60 k-points, bands at 4 k-points): 2.8 min on 16 vCPUs (AMD EPYC).", "Our DFT code, r²SCAN single point with band energies (12 atoms, 81 k-points, bands at 4 k-points): 12 s on 4 vCPUs (AMD EPYC).", "Our DFT code, r²SCAN DFPT Γ-point phonons, permittivity and Born charges with their ground state (12 atoms, 80 k-points, 320-point k-mesh for the density and further k-points of its own for the field's response): 2.5 min on 16 vCPUs (AMD EPYC).", "pydefect, finite-size charge corrections, 12 runs: 3 s each on 4 vCPUs (AMD EPYC), summing to 36 s.", "Its runs, timed or not, include those on the perfect crystal, and the semilocal search for the defect's structures."]}}